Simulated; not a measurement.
{"material": "amorphous Hf₄₉Sc₂₄Ta₁₉Mg₈ oxide", "family": "amorphous high-κ oxides", "design": {"base": "Hf", "second": "Sc", "second_percent": 24, "third": "Ta", "third_percent": 19, "fourth": "Mg", "fourth_percent": 8, "nitrogen": 0}, "nominal_atomic_percent": {"Hf": 16.93, "Mg": 2.76, "O": 65.46, "Sc": 8.29, "Ta": 6.56}, "method": "One cell of this glass, which learned potentials quenched from the melt and DFT then relaxed. One cell's values scatter about the glass's. Springs kept the hot anions from pairing. So fast a quench leaves more disorder than a real glass has, and the composition may really crystallise or unmix. VASP then calculated the cells in r²SCAN+rVV10 at one k-point, without spin. A cell counts as relaxed if no force is over 0.15 eV/Å. A learned potential proposes how the ions follow a strain or a field, and directions in which it slides are pinned. That can leave one cell's modulus a fifth too high. The moduli are Voigt's averages, an upper bound. Neighbours are counted within 1.32 times the cation's usual distance to its three nearest anions, and their means are over the cations. The mean bond length averages each kind of bond's median. The formation energy is from the elements' crystals and molecules, whose runs had their own cutoff and k-meshes, with no correction. The electrons' responses are plain r²SCAN's. The spectrum is of independent electrons on a finer mesh, with the empty bands raised by HSE06's shift. Tauc's line is fitted where α is 30,000 to 200,000 per cm, and no gap is given where it ends well below the cells' lowest transitions. The index is at 633 nm, from ε∞ in a finite field, with that spectrum's dispersion.", "check_against_measurements": {"summary": "Against measurements on dense films and bulk glasses of oxides and oxynitrides, this method's mean error, and its root-mean-square error in a change, were: density 1% low and 5% (45 cases); Young's modulus 18% low and 21% (29 cases); index 1% high and 3% (34 cases); dielectric constant κ 3% low and 37% (76 cases); Tauc gap 13% low and 23% (31 cases, and 1 with no value). Over amorphous materials of all sorts, they were 1% high and 2% for 50 bond lengths, and 1% high and 13% for 53 coordination numbers. No formation energy or thermal conductivity was compared.", "properties": {"density": {"bar": "met", "least_change_taken_as_resolved": "12%"}, "Young's modulus": {"bar": "missed, with an error in a change of 21% (23% among films), against a bar of 11% and 64% for predicting no change", "least_change_taken_as_resolved": "26%"}, "refractive index": {"bar": "missed, with an error in a change of 4.1% among films, against a bar of 3.5% and 19% for predicting no change", "least_change_taken_as_resolved": "7%"}, "dielectric constant κ": {"bar": "missed, with an error in a change of 37% (45% among films), against a bar of 15% and 90% for predicting no change", "least_change_taken_as_resolved": "57%"}, "Tauc gap": {"bar": "missed, with an error in a change of 23%, against a bar of 9% and 39% for predicting no change", "least_change_taken_as_resolved": "26%"}, "mean bond length": {"bar": "missed, with an error in a change of 2.7% among films, against a bar of 2% and 22% for predicting no change", "least_change_taken_as_resolved": "4%"}, "mean coordination number": {"bar": "missed, with an error in a change of 13% (15% among films), against a bar of 10% and 69% for predicting no change", "least_change_taken_as_resolved": "17%"}}}, "atoms_in_the_cell": {"Hf": 17, "Mg": 3, "O": 64, "Sc": 8, "Ta": 6}, "density_g_per_cm3": 7.505, "youngs_modulus_gpa": 114.945, "mean_coordination": 6.088, "mean_bond_length_angstrom": 2.084, "formation_energy_ev_per_atom": -3.54, "static_dielectric_constant": 18.587, "refractive_index": 2.059, "tauc_gap_ev": 5.067, "bulk_modulus_gpa": 116.273, "shear_modulus_gpa": 43.043, "electronic_dielectric_constant": 4.106, "hse06_gap_between_levels_at_gamma_ev": 4.855, "failures": [], "structure_from_the_learned_potential": {"cubic_cell_side_angstrom": 10.764, "positions_angstrom": {"Hf": [[3.678, 9.251, 4.287], [2.065, 2.546, 8.063], [8.076, 9.483, 3.498], [10.166, 4.537, 10.442], [4.51, 5.124, 7.973], [6.087, 1.268, 3.688], [8.102, 0.98, 6.453], [4.664, 0.489, 6.851], [10.41, 9.99, 0.894], [7.532, 1.443, 0.738], [0.663, 8.415, 4.114], [1.66, 6.647, 0.981], [7.488, 10.223, 9.189], [3.169, 7.85, 7.489], [9.013, 6.835, 5.814], [2.799, 3.035, 4.971], [6.184, 3.87, 5.559]], "Mg": [[3.799, 6.075, 4.934], [6.138, 8.253, 6.335], [0.667, 5.29, 3.615]], "O": [[2.685, 10.585, 0.299], [9.778, 1.514, 5.334], [8.53, 3.305, 0.21], [4.107, 4.231, 6.116], [3.185, 5.273, 0.883], [10.617, 5.388, 5.842], [5.557, 5.54, 1.627], [3.752, 6.66, 9.169], [1.601, 9.215, 7.728], [9.068, 4.861, 8.747], [7.392, 10.76, 4.859], [7.335, 1.57, 9.402], [1.604, 6.978, 2.996], [7.492, 7.117, 7.113], [8.717, 10.622, 0.19], [3.471, 2.29, 1.637], [8.996, 1.728, 2.201], [10.761, 5.249, 1.627], [3.792, 9.203, 9.235], [4.263, 9.29, 6.369], [10.169, 3.569, 3.825], [8.224, 4.815, 5.522], [0.442, 9.505, 9.918], [0.969, 1.075, 8.839], [9.923, 6.956, 3.781], [5.578, 5.216, 4.2], [7.384, 7.932, 4.66], [4.739, 6.816, 6.638], [6.428, 10.186, 7.481], [6.375, 2.583, 1.982], [9.026, 10.644, 7.81], [6.325, 4.281, 7.517], [2.673, 4.68, 3.777], [8.046, 5.488, 2.705], [3.479, 3.685, 8.79], [10.668, 8.032, 1.352], [4.685, 7.693, 3.751], [6.961, 10.74, 2.365], [10.117, 8.656, 5.723], [8.814, 6.164, 0.109], [2.319, 6.06, 7.2], [4.655, 0.221, 4.686], [9.983, 7.038, 7.726], [0.651, 3.735, 9.057], [7.417, 2.669, 4.385], [0.726, 6.148, 9.996], [8.685, 2.802, 7.167], [1.021, 3.274, 6.337], [3.267, 7.874, 0.756], [7.856, 8.051, 2.044], [4.65, 2.762, 4.05], [2.301, 8.06, 5.313], [0.725, 0.814, 1.522], [8.505, 8.553, 9.295], [9.999, 9.957, 3.131], [4.193, 10.269, 2.184], [6.107, 1.832, 6.383], [5.928, 10.604, 10.613], [5.705, 8.007, 0.324], [1.944, 9.895, 3.388], [1.807, 1.772, 3.663], [5.98, 5.556, 9.641], [3.026, 1.626, 6.356], [3.503, 0.863, 8.551]], "Sc": [[7.623, 3.477, 8.846], [0.608, 5.544, 7.924], [10.516, 1.409, 3.429], [6.346, 6.695, 3.154], [10.236, 8.99, 7.966], [4.294, 4.09, 2.39], [8.073, 6.659, 8.936], [8.226, 3.52, 2.711]], "Ta": [[2.589, 0.771, 2.112], [9.81, 3.587, 5.739], [4.711, 6.364, 0.109], [2.089, 10.398, 9.186], [4.463, 9.491, 0.33], [9.206, 6.727, 1.84]]}}, "structure_relaxed_by_dft": {"cubic_cell_side_angstrom": 10.725, "positions_angstrom": {"Hf": [[3.663, 9.225, 4.266], [2.065, 2.527, 8.05], [8.049, 9.449, 3.494], [10.137, 4.502, 10.426], [4.481, 5.102, 7.928], [6.056, 1.254, 3.68], [8.044, 0.984, 6.45], [4.634, 0.487, 6.838], [10.362, 9.967, 0.897], [7.476, 1.429, 0.726], [0.656, 8.389, 4.089], [1.674, 6.621, 0.982], [7.466, 10.182, 9.159], [3.152, 7.824, 7.447], [8.967, 6.809, 5.794], [2.772, 3.026, 4.962], [6.15, 3.853, 5.518]], "Mg": [[3.764, 6.069, 4.88], [6.108, 8.226, 6.299], [0.668, 5.259, 3.61]], "O": [[2.688, 10.544, 0.302], [9.719, 1.502, 5.317], [8.486, 3.308, 0.254], [4.071, 4.22, 6.087], [3.193, 5.254, 0.878], [10.566, 5.372, 5.821], [5.58, 5.516, 1.604], [3.76, 6.649, 9.129], [1.585, 9.179, 7.686], [9.062, 4.826, 8.713], [7.346, 10.706, 4.856], [7.306, 1.581, 9.35], [1.623, 6.944, 2.997], [7.453, 7.112, 7.103], [8.688, 10.602, 0.166], [3.458, 2.302, 1.628], [8.952, 1.69, 2.194], [0.012, 5.231, 1.632], [3.792, 9.177, 9.185], [4.245, 9.258, 6.342], [10.129, 3.546, 3.797], [8.178, 4.811, 5.483], [0.459, 9.452, 9.905], [0.943, 1.062, 8.805], [9.895, 6.922, 3.776], [5.518, 5.186, 4.144], [7.362, 7.882, 4.643], [4.711, 6.789, 6.584], [6.407, 10.16, 7.446], [6.333, 2.577, 1.983], [8.997, 10.616, 7.798], [6.3, 4.275, 7.465], [2.655, 4.652, 3.751], [8.036, 5.467, 2.712], [3.481, 3.667, 8.783], [10.661, 8.014, 1.382], [4.69, 7.684, 3.72], [6.938, 10.692, 2.355], [10.066, 8.639, 5.695], [8.791, 6.132, 0.111], [2.309, 6.021, 7.187], [4.615, 0.231, 4.679], [9.933, 7.01, 7.701], [0.662, 3.703, 9.052], [7.398, 2.653, 4.364], [0.725, 6.123, 9.966], [8.621, 2.809, 7.135], [1.004, 3.265, 6.323], [3.285, 7.847, 0.762], [7.841, 8.028, 2.032], [4.63, 2.746, 4.053], [2.292, 8.028, 5.295], [0.72, 0.826, 1.5], [8.501, 8.527, 9.282], [9.964, 9.928, 3.119], [4.192, 10.243, 2.189], [6.063, 1.834, 6.353], [5.922, 10.592, 10.594], [5.709, 7.983, 0.263], [1.93, 9.866, 3.363], [1.796, 1.758, 3.659], [5.986, 5.493, 9.594], [2.995, 1.607, 6.339], [3.488, 0.886, 8.547]], "Sc": [[7.557, 3.499, 8.834], [0.592, 5.503, 7.907], [10.471, 1.401, 3.425], [6.341, 6.665, 3.137], [10.204, 8.965, 7.933], [4.319, 4.068, 2.39], [8.076, 6.64, 8.908], [8.197, 3.499, 2.669]], "Ta": [[2.579, 0.775, 2.106], [9.756, 3.567, 5.716], [4.718, 6.326, 0.092], [2.08, 10.355, 9.156], [4.456, 9.461, 0.331], [9.198, 6.704, 1.839]]}}, "run_times": ["melt and quench on the learned potential PET-MAD-S 1.6 (with VASP's single points, to correct its pressure), 6 runs (98 to 104 atoms): 3,811 to 5,250 s each on 4 vCPUs (Intel Xeon).", "r²SCAN+rVV10 relaxation in VASP, 6 runs (98 to 104 atoms): 355 to 13,404 s each on 16 vCPUs (AMD EPYC, Intel Xeon).", "r²SCAN response to a field in VASP, 4 runs (98 to 104 atoms): 1,681 to 2,624 s each on 16 vCPUs (AMD EPYC).", "r²SCAN+rVV10 force constants in VASP, 4 runs (98 to 104 atoms): 733 to 1,282 s each on 16 vCPUs (AMD EPYC, Intel Xeon).", "r²SCAN+rVV10 elastic constants in VASP, 5 runs (98 to 104 atoms): 1,043 to 1,859 s each on 16 vCPUs (AMD EPYC, Intel Xeon).", "HSE06 levels in VASP, 4 runs (98 to 104 atoms): 241 to 282 s each on 16 vCPUs (AMD EPYC, Intel Xeon).", "r²SCAN optical spectrum in VASP, 4 runs (98 to 104 atoms): 814 to 1,038 s each on 16 vCPUs (AMD EPYC).", "r²SCAN+rVV10 elastic constants in VASP, with no result: 1,773 s on 16 vCPUs (AMD EPYC)."]}